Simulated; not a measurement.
{"formula": "Y3Ir2Al3", "space_group": "Pnma", "property": "Bader charges", "method": {"name": "r²SCAN, with Bader's analysis of the density", "program": "our DFT code", "known_error": "In our tests on over 100 crystals, our DFT code's and VASP's mean charges of an element differed by 0.01 e in the median, and by about 0.3 e at most, in perchlorates, where our DFT code's match a calculation with all the electrons."}, "notes": ["Sites are numbered by element in the order of the structure's list, and are given only where an element's atoms differ by 0.05 e or more.", "A Bader charge is not an oxidation state: in a salt it's usually smaller, and in an alloy it also counts how the atoms share the space.", "Our own script averages the atoms' charges, and gives any maximum of the density on a bond between two like atoms of a non-metal or metalloid to those atoms.", "Electrons between the atoms, as in an electride, count as an atom's unless the density has a maximum there.", "The values leave out spin–orbit coupling."], "structure": {"cell": {"a": 7.679, "b": 15.053, "c": 5.832}, "sites": [["Y", "4c", 0.1664, 0.25, 0.1327], ["Y", "8d", 0.0323, 0.1085, 0.6085], ["Ir", "8d", 0.1355, 0.6052, 0.8724], ["Al", "4c", 0.3249, 0.25, 0.6141], ["Al", "8d", 0.1592, 0.036, 0.0987]], "relaxed_in": "r²SCAN", "starting_structure": "a calculated one from the Alexandria database"}, "values": {"mean_charges_e": {"Y": 1.62, "Ir": -3.82, "Al": 0.92}, "charges_of_unlike_sites_e": {"Al1": -0.08, "Al2": 1.42}, "mean_basin_volumes_Å3": {"Y": 16.6, "Ir": 37.8, "Al": 14.4}}, "ground_state": {"method": "r²SCAN", "program": "our DFT code", "energy_above_hull_meV_per_atom": 66, "magnetic_order": "none"}, "run_times": {"this_property": ["Our DFT code, r²SCAN single point with Bader charges (32 atoms, 140 k-points): 65 s on 16 vCPUs (Intel Xeon)."]}}